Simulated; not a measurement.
{"material": "amorphous In₅₀Hf₂₄Zn₁₄Sn₁₂ oxide", "family": "amorphous oxide semiconductors", "design": {"base": "In", "second": "Hf", "second_percent": 24, "third": "Sn", "third_percent": 12, "fourth": "Zn", "fourth_percent": 14}, "nominal_atomic_percent": {"Hf": 9.2, "In": 19.16, "O": 61.69, "Sn": 4.6, "Zn": 5.36}, "method": "One cell of this glass, which learned potentials quenched from the melt and DFT then relaxed. One cell's values scatter about the glass's. Springs kept the hot anions from pairing. So fast a quench leaves more disorder than a real glass has, and the composition may really crystallise or unmix. VASP then calculated the cells in r²SCAN+rVV10 at one k-point, without spin. A cell counts as relaxed if no force is over 0.15 eV/Å. A learned potential proposes how the ions follow a strain or a field, and directions in which it slides are pinned. That can leave one cell's modulus a fifth too high. The moduli are Voigt's averages, an upper bound. Neighbours are counted within 1.32 times the cation's usual distance to its three nearest anions, and their means are over the cations. The mean bond length averages each kind of bond's median. The formation energy is from the elements' crystals and molecules, whose runs had their own cutoff and k-meshes, with no correction. The electrons' responses are plain r²SCAN's. ε∞ is from our DFT code, by perturbation theory on a 3×3×3 mesh, with the cells as VASP had relaxed them. The ions' part of κ is VASP's, with Born charges from a finite field at one k-point. The spectrum is VASP's, of independent electrons on a 3×3×3 mesh, with the empty bands raised by HSE06's shift. Tauc's line is fitted where α is 30,000 to 200,000 per cm, and no gap is given where it ends well below the cells' lowest transitions. The index is at 633 nm, from our DFT code's ε∞, with that spectrum's dispersion.", "check_against_measurements": {"summary": "Against measurements on dense films and bulk glasses of oxides and oxynitrides, this method's mean error, and its root-mean-square error in a change, were: density 1% low and 5% (45 cases); Young's modulus 18% low and 21% (29 cases); index 1% high and 3% (34 cases); dielectric constant κ 3% low and 37% (76 cases); Tauc gap 13% low and 23% (31 cases, and 1 with no value). Over amorphous materials of all sorts, they were 1% high and 2% for 50 bond lengths, and 1% high and 13% for 53 coordination numbers. No formation energy or thermal conductivity was compared. Those cases had ε∞ from VASP's finite field at one k-point, so the index and κ with our DFT code's ε∞ haven't been compared with measurements.", "properties": {"density": {"bar": "met", "least_change_taken_as_resolved": "12%"}, "Young's modulus": {"bar": "missed, with an error in a change of 21% (23% among films), against a bar of 11% and 64% for predicting no change", "least_change_taken_as_resolved": "26%"}, "refractive index": {"bar": "missed, with an error in a change of 4.1% among films, against a bar of 3.5% and 19% for predicting no change", "least_change_taken_as_resolved": "7%"}, "dielectric constant κ": {"bar": "missed, with an error in a change of 37% (45% among films), against a bar of 15% and 90% for predicting no change", "least_change_taken_as_resolved": "57%"}, "mean bond length": {"bar": "missed, with an error in a change of 2.7% among films, against a bar of 2% and 22% for predicting no change", "least_change_taken_as_resolved": "4%"}, "mean coordination number": {"bar": "missed, with an error in a change of 13% (15% among films), against a bar of 10% and 69% for predicting no change", "least_change_taken_as_resolved": "17%"}}}, "atoms_in_the_cell": {"Hf": 9, "In": 18, "O": 59, "Sn": 4, "Zn": 6}, "density_g_per_cm3": 7.391, "youngs_modulus_gpa": 110.95, "mean_coordination": 5.649, "mean_bond_length_angstrom": 2.114, "formation_energy_ev_per_atom": -2.289, "static_dielectric_constant": 17.991, "refractive_index": 2.135, "bulk_modulus_gpa": 118.825, "shear_modulus_gpa": 41.264, "electronic_dielectric_constant": 4.361, "hse06_gap_between_levels_at_gamma_ev": 2.732, "failures": [], "structure_from_the_learned_potential": {"cubic_cell_side_angstrom": 10.741, "positions_angstrom": {"Hf": [[7.726, 1.94, 7.369], [8.463, 5.628, 3.065], [5.163, 6.078, 5.158], [6.414, 0.401, 2.181], [6.438, 2.795, 4.697], [10.387, 9.727, 6.349], [5.688, 1.828, 10.062], [7.335, 6.711, 10.47], [6.279, 4.679, 8.284]], "In": [[5.815, 7.943, 2.53], [2.128, 7.19, 7.584], [0.788, 3.676, 1.764], [0.26, 9.649, 9.957], [4.048, 3.451, 2.641], [3.99, 4.835, 10.704], [2.701, 6.846, 2.397], [3.872, 9.551, 10.548], [9.683, 1.92, 4.134], [7.901, 9.618, 8.759], [8.137, 7.17, 6.067], [2.896, 3.983, 7.716], [0.473, 1.941, 7.431], [5.093, 8.188, 7.677], [4.413, 0.756, 7.142], [0.078, 7.684, 4.16], [2.328, 1.649, 10.276], [3.601, 9.48, 4.344]], "O": [[9.228, 8.325, 7.556], [8.629, 0.169, 6.697], [3.074, 2.198, 6.486], [0.876, 7.817, 9.253], [6.154, 0.992, 5.884], [1.713, 8.755, 3.162], [9.317, 0.072, 9.673], [3.456, 8.525, 8.843], [2.123, 3.558, 3.609], [3.981, 0.829, 9.209], [6.459, 6.073, 6.788], [10.357, 2.775, 0.162], [8.33, 2.65, 5.504], [7.467, 1.57, 0.867], [1.562, 5.152, 6.629], [5.617, 5.83, 9.819], [8.926, 8.848, 4.904], [4.641, 3.449, 8.931], [9.587, 5.972, 5.03], [5.317, 1.869, 3.245], [3.98, 6.641, 6.7], [6.297, 3.325, 6.764], [5.732, 9.771, 3.782], [6.713, 8.802, 6.515], [1.936, 10.523, 0.332], [8.938, 7.969, 10.328], [9.619, 7.195, 2.541], [4.04, 8.264, 1.407], [7.37, 3.866, 3.23], [7.04, 6.539, 1.692], [6.967, 6.6, 4.252], [1.557, 6.244, 4.046], [4.902, 4.221, 4.617], [2.717, 0.494, 3.561], [7.169, 9.357, 1.623], [10.614, 5.276, 9.092], [8.047, 5.568, 8.861], [10.289, 10.014, 1.351], [7.86, 0.773, 3.693], [0.092, 0.006, 4.619], [0.46, 2.69, 5.494], [2.807, 5.587, 9.13], [10.112, 4.163, 3.304], [1.4, 5.657, 1.238], [4.257, 7.465, 3.984], [0.919, 8.216, 6.104], [0.665, 10.667, 7.805], [1.58, 2.837, 8.852], [8.445, 4.859, 0.642], [5.363, 3.276, 0.753], [6.417, 8.316, 9.371], [5.06, 0.363, 0.673], [3.942, 9.668, 6.355], [6.56, 0.637, 8.56], [2.703, 3.109, 0.903], [0.111, 1.638, 2.418], [9.442, 2.763, 8.053], [7.276, 3.093, 9.249], [4.189, 5.428, 1.956]], "Sn": [[9.28, 3.972, 9.7], [1.002, 10.586, 2.66], [7.293, 10.173, 5.165], [0.699, 4.675, 4.872]], "Zn": [[9.407, 1.099, 0.637], [2.287, 1.973, 4.739], [8.942, 8.631, 1.49], [1.213, 6.054, 10.194], [9.819, 6.972, 8.782], [7.18, 3.536, 1.332]]}}, "structure_relaxed_by_dft": {"cubic_cell_side_angstrom": 10.721, "positions_angstrom": {"Hf": [[7.733, 1.945, 7.356], [8.454, 5.603, 3.059], [5.138, 6.058, 5.14], [6.391, 0.394, 2.184], [6.437, 2.778, 4.689], [10.385, 9.723, 6.336], [5.674, 1.824, 10.048], [7.314, 6.699, 10.46], [6.267, 4.674, 8.264]], "In": [[5.801, 7.918, 2.535], [2.108, 7.164, 7.569], [0.793, 3.671, 1.756], [0.236, 9.637, 9.921], [4.041, 3.436, 2.638], [3.977, 4.831, 10.693], [2.7, 6.84, 2.394], [3.882, 9.53, 10.513], [9.669, 1.912, 4.113], [7.858, 9.593, 8.706], [8.126, 7.154, 6.061], [2.899, 3.978, 7.698], [0.495, 1.944, 7.409], [5.081, 8.138, 7.668], [4.422, 0.746, 7.145], [0.078, 7.678, 4.148], [2.302, 1.634, 10.265], [3.579, 9.466, 4.348]], "O": [[9.226, 8.315, 7.533], [8.629, 0.175, 6.682], [3.07, 2.18, 6.48], [0.863, 7.806, 9.23], [6.159, 0.994, 5.875], [1.707, 8.737, 3.139], [9.268, 0.079, 9.626], [3.435, 8.5, 8.817], [2.123, 3.564, 3.606], [3.96, 0.82, 9.21], [6.428, 6.098, 6.791], [10.335, 2.758, 0.162], [8.331, 2.653, 5.496], [7.437, 1.563, 0.861], [1.538, 5.137, 6.624], [5.602, 5.824, 9.8], [8.907, 8.835, 4.89], [4.644, 3.436, 8.897], [9.562, 5.944, 5.024], [5.301, 1.854, 3.245], [3.959, 6.586, 6.693], [6.303, 3.329, 6.745], [5.723, 9.746, 3.792], [6.726, 8.814, 6.564], [1.921, 10.489, 0.36], [8.909, 7.956, 10.296], [9.603, 7.175, 2.531], [4.033, 8.256, 1.405], [7.358, 3.855, 3.22], [7.024, 6.509, 1.7], [6.952, 6.58, 4.255], [1.55, 6.231, 4.037], [4.894, 4.199, 4.613], [2.73, 0.495, 3.533], [7.146, 9.33, 1.624], [10.609, 5.261, 9.077], [8.034, 5.572, 8.841], [10.251, 10.012, 1.337], [7.838, 0.794, 3.686], [0.104, 10.719, 4.598], [0.462, 2.678, 5.473], [2.804, 5.578, 9.116], [10.083, 4.157, 3.285], [1.398, 5.652, 1.244], [4.235, 7.452, 3.989], [0.934, 8.21, 6.081], [0.674, 10.646, 7.811], [1.585, 2.838, 8.841], [8.441, 4.864, 0.64], [5.354, 3.278, 0.748], [6.369, 8.324, 9.388], [5.034, 0.369, 0.684], [3.944, 9.639, 6.351], [6.517, 0.648, 8.525], [2.704, 3.106, 0.895], [0.148, 1.65, 2.415], [9.446, 2.769, 8.029], [7.275, 3.089, 9.229], [4.191, 5.424, 1.97]], "Sn": [[9.274, 3.964, 9.681], [1.022, 10.57, 2.613], [7.284, 10.148, 5.155], [0.693, 4.662, 4.862]], "Zn": [[9.373, 1.088, 0.624], [2.287, 1.96, 4.726], [8.923, 8.614, 1.486], [1.208, 6.068, 10.185], [9.789, 6.943, 8.755], [7.175, 3.535, 1.32]]}}, "run_times": ["r²SCAN response to a field in our DFT code, 4 runs (96 to 102 atoms): 33 to 39 s each on one H100."]}